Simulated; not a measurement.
{"reaction": "ZnCl2(AsH3) → ZnCl2 + AsH3", "what": "Loss of AsH3 from (arsine)dichlorozinc as a neutral molecule, in the gas", "ligands": {"AsH3": "arsine"}, "about": "Each species is calculated as one uncharged molecule in vacuum, in its lowest form found, whatever its form in a real solid, liquid or vapour. Molecules are chosen to fill series, and some have never been made.", "series": ["Loss of AsH3 from MCl2(AsH3) as a neutral molecule, in the gas", "Loss of L from ZnCl2L as a neutral molecule, in the gas", "Loss of AsH3 from Zn(AsH3)Z2 as a neutral molecule, in the gas"], "method": {"program": "The DFT code, in Gaussian basis sets, with all electrons and scalar relativity (X2C).", "structures": "Shapes, conformers and spins were searched with the learned potential OrbMol-v2. The lowest few of each spin were then relaxed in PBE0-D3(BJ), which also gave the harmonic vibrations. That used x2c-TZVPPall on C and H, and the energies' basis on other atoms.", "energies": "Single points on those structures, each with a search for lower electronic states, in x2c-TZVPPall (quadruple zeta from K on) with added diffuse functions, and with no counterpoise correction. Open shells are unrestricted, and so is a singlet where that lowers it. Each species has the spin that is lowest in ωB97M-V, which is the main method. ωB97M(2) is a double hybrid.", "CCSD(T)": "On restricted Hartree–Fock orbitals, in x2c-TZVPPall, plus MP2's change on going to x2c-QZVPPall with added diffuse functions. Hf to Hg instead have cc-pwCVTZ-PP and cc-pwCVQZ-PP, with core potentials. The valence is correlated, with any shells just under it, and the rest is frozen. It isn't extrapolated to a complete basis.", "thermal_terms": "An ideal gas at 1 bar, of rigid rotors with PBE0-D3(BJ)'s unscaled harmonic vibrations. The entropy of modes under about 100 cm⁻¹ is damped by Grimme's formula. Only one conformer counts, so entropies and free energies of floppy molecules are rough. All the methods share these terms, and the spin–orbit shift.", "charges_and_bond_orders": "Intrinsic charges and spin populations come from the DFT code's own form of intrinsic atomic orbitals, and bond orders are Wiberg–Mayer indices in similar orbitals.", "spin_orbit_coupling": "Only degenerate radicals' first-order lowering is counted, from their PBE0 orbitals, or for a free atom from the DFT code's built-in PBE atom."}, "check_against_measurements": "This reaction counts as unchecked, as the check had too few cases like it. On 25 measured binding enthalpies of neutral ligands (mostly CO on transition metals, and amines and ethers on group 13), ωB97M-V is off by a mean of 13 kJ/mol (12%), and misses the marks that were set beforehand.", "check_of_the_search": "Of 139 random reactions that were searched again, with 2.5 times the effort and other random starts, 0 of 263 species and 2 of 32 saddles came out over 4 kJ/mol lower. The largest fall in a barrier was 41 kJ/mol (13%). The reaction enthalpies moved by a mean of 0.1 kJ/mol (0.04%). That leaves out 1 whose repeat hadn't ended.", "products_less_reactants": {"enthalpy_at_298_K_kJ_per_mol": {"ωB97M-V": 26.1, "PBE0-D3(BJ)": 32.3, "r²SCAN-D4": 30.8, "ωB97M(2)": 29.5, "CCSD(T)": 28.6}, "agreement": "The 5 values agree on its sign. They span 6 kJ/mol, or 24% of ωB97M-V's.", "its_parts_kJ_per_mol": {"ωB97M-V electronic energy": 31.2, "spin–orbit shift": 0.0, "PBE0-D3(BJ) zero-point energy": -4.5, "heating to 298 K": -0.6}, "PBE0-D3(BJ)_entropy_at_298_K_J_per_mol_K": 102, "ωB97M-V_Gibbs_energy_at_1_bar_kJ_per_mol": {"298 K": -4, "500 K": -27, "700 K": -50}, "D3(BJ)_dispersion's_part_of_PBE0's_value_kJ_per_mol": 9.1}, "the_broken_bond_in_PBE0-D3(BJ)": {"ligand": "AsH3", "distances_Å": {"Zn–As": 2.647}, "bond_order": 0.19, "relaxed_force_constant_N_per_m": 29, "ligand's_intrinsic_charge_e": 0.08, "ligand's_Bader_charge_e": 0.16, "electronic_energy_to_part_the_unrelaxed_fragments_kJ_per_mol": 62, "their_relaxation_afterwards_kJ_per_mol": {"the rest": -20, "the ligand": -5}}, "ceilings_on_the_rate": {"method": "A rough ceiling, as no path was searched: the equilibrium constant, times the rate at which the two products would rejoin if every collision of hard spheres 5 Å across did so, and at most kT/h. A barrier to rejoining, a change of spin or the need to line up makes the real rate lower, perhaps by powers of ten. It's the forward rate alone, in the high-pressure limit, so a small molecule at a reactor's pressure can be far slower, and a surface far faster. The rates aren't checked against measurements, and an error of 10 kJ/mol changes one 8-fold at 300 °C. The methods share their entropies, whose error can be tenfold too, and isn't in the spread.", "200 °C": {"log10_of_the_rate_per_s": {"ωB97M-V": 12.4, "PBE0-D3(BJ)": 11.7, "r²SCAN-D4": 11.9, "ωB97M(2)": 12.0, "CCSD(T)": 12.1}, "spread_across_methods_in_powers_of_ten": 0.7, "in_ωB97M-V": {"set_by": "the products' parting", "ΔH_kJ_per_mol": 24, "log10_of_the_prefactor_of_exp(−ΔH/RT)_per_s": 15.1}}, "300 °C": {"log10_of_the_rate_per_s": {"ωB97M-V": 12.9, "PBE0-D3(BJ)": 12.4, "r²SCAN-D4": 12.5, "ωB97M(2)": 12.6, "CCSD(T)": 12.7}, "spread_across_methods_in_powers_of_ten": 0.6, "in_ωB97M-V": {"set_by": "the products' parting", "ΔH_kJ_per_mol": 23, "log10_of_the_prefactor_of_exp(−ΔH/RT)_per_s": 15.0}}, "400 °C": {"log10_of_the_rate_per_s": {"ωB97M-V": 13.1, "PBE0-D3(BJ)": 12.8, "r²SCAN-D4": 12.9, "ωB97M(2)": 13.0, "CCSD(T)": 13.1}, "spread_across_methods_in_powers_of_ten": 0.3, "at the cap that kT/h sets": ["ωB97M-V"]}}, "species": [{"species": "ZnCl2(AsH3)", "name": "(arsine)dichlorozinc", "formula": "H3AsCl2Zn", "spin": "singlet", "starts_relaxed": {"by the learned potential": 40, "by DFT, until clearly higher": 5}, "in_PBE0-D3(BJ)": {"bonds_to_the_centre": [{"ligand": "Cl", "count": 2, "distances_Å": {"Zn–Cl": 2.112}, "bond_order": 0.45, "relaxed_force_constant_N_per_m": 216, "ligand's_intrinsic_charge_e": -0.71}, {"ligand": "AsH3", "count": 1, "distances_Å": {"Zn–As": 2.647}, "bond_order": 0.19, "relaxed_force_constant_N_per_m": 29, "ligand's_intrinsic_charge_e": 0.08}], "angles_degrees": {"As–Zn–Cl": [102, 106], "Cl–Zn–Cl": [153]}, "centre's_charge_e": {"intrinsic": 1.34, "Bader": 1.06}, "dipole_moment_D": 4.87, "highest_filled_level_eV": -8.24, "orbital_gap_eV": 6.92, "zero_point_energy_kJ_per_mol": 68.4, "entropy_at_298_K_J_per_mol_K": 394, "strongest_harmonic_infrared_bands_[cm⁻¹,km/mol]": [[340, 18], [462, 75], [894, 86], [2263, 68], [2288, 61]], "atoms_Å": "Zn 0.000 0.000 0.000; Cl -0.726 -1.918 0.502; Cl -0.193 2.101 -0.150; As 2.433 -0.381 -0.970; H 3.571 0.394 -0.368; H 2.691 0.015 -2.398; H 3.112 -1.721 -1.017"}}, {"species": "ZnCl2", "name": "zinc dichloride", "formula": "Cl2Zn", "spin": "singlet", "starts_relaxed": {"by the learned potential": 8, "by DFT, until clearly higher": 3}, "in_PBE0-D3(BJ)": {"bonds_to_the_centre": [{"ligand": "Cl", "count": 2, "distances_Å": {"Zn–Cl": 2.066}, "bond_order": 0.51, "relaxed_force_constant_N_per_m": 273, "ligand's_intrinsic_charge_e": -0.67}], "angles_degrees": {"Cl–Zn–Cl": [180]}, "centre's_charge_e": {"intrinsic": 1.34, "Bader": 1.11}, "dipole_moment_D": 0.0, "highest_filled_level_eV": -9.17, "orbital_gap_eV": 7.49, "zero_point_energy_kJ_per_mol": 6.6, "entropy_at_298_K_J_per_mol_K": 274, "strongest_harmonic_infrared_bands_[cm⁻¹,km/mol]": [[109, 24], [519, 76]], "atoms_Å": "Zn 0.000 0.000 0.000; Cl 1.932 -0.176 0.710; Cl -1.933 0.175 -0.709"}}, {"species": "AsH3", "name": "arsine", "formula": "H3As", "smiles": "[AsH3]", "spin": "singlet"}], "run_times": ["search over shapes, conformers and spins, with the learned potential OrbMol-v2, 3 runs (3 to 7 atoms): 10 to 55 s each on 4 vCPUs (AMD EPYC, Intel Xeon).", "PBE0-D3(BJ) relaxations and vibrations, in the DFT code, 3 runs (3 to 7 atoms): 25 to 400 s each on 4 vCPUs (AMD EPYC).", "single points in four functionals, with PBE0's charges and bond orders, in the DFT code, 3 runs (3 to 7 atoms): 11 to 68 s each on 4 vCPUs (AMD EPYC).", "CCSD(T) in a triple-zeta basis, and MP2 in a quadruple-zeta one, in the DFT code (7 atoms): 66 s on 8 vCPUs (AMD EPYC).", "CCSD(T) in a triple-zeta basis, and MP2 in a quadruple-zeta one, in the DFT code, 2 runs (3 to 4 atoms): 5 to 9 s each on 4 vCPUs (AMD EPYC).", "PBE0-D3(BJ) single points of the two unrelaxed fragments, in the DFT code (3 atoms): 7 s on 4 vCPUs (AMD EPYC)."]}